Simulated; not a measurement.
{"formula": "SrPtSb2", "space_group": "Cmcm", "property": "orbital make-up of the electronic states", "method": {"name": "r²SCAN+rVV10, with Löwdin's projections of the states", "program": "our DFT code", "known_error": "In our tests on 61 crystals, our DFT code and VASP agreed within 0.05 eV on a centre and 1 point on a share nine times in ten, but another choice of orbitals often changes a share by 10 to 60% of itself, and typically moves a centre by 0.1 eV, or by 0.3 for an early metal's d and 0.7 for a metal's p."}, "notes": ["Our DFT code projects the states on free atoms' orbitals, made orthogonal by Löwdin's method, and our own script averages over energy, so counts and shares are approximate.", "A shell's centre is the mean energy of the middle 80% of its filled states, over all its element's atoms, and its marks are the means around their 10% and 90% points. Its count includes its share of the bonds, so a formally empty shell has one too.", "Energies are from the Fermi level, and states are counted down to −12 eV, or −17 for Sb 5s and Sb 5p. A shell may have gaps between its marks, so its centre is a mean and needn't be a level. Weight in a distant band can pull a mark far out, and the centre too.", "Densities of states are of both spins, and are converged to about 5%, except beside narrow peaks and in dips. Those at the Fermi level are averaged over about 0.1 eV, so beside a steep edge they take in its tail.", "The rest of the states lies in shells that aren't named, such as most elements' outer s, or in no orbital, as between the atoms. Most metals' empty p shells aren't projected on, so their neighbours' counts and shares take in part of that weight.", "The empty d shell of Sr is projected on for the shares, and not for the counts.", "The d shell of Sr is wide enough to take in part of the neighbours' states, so its weight at the Fermi level can be too high.", "These states are calculated without spin–orbit coupling, which would split Pt 5d and Sb 5p."], "structure": {"cell": {"a": 4.686, "b": 18.097, "c": 5.011}, "sites": [["Sr", "4c", 0, 0.1066, 0.25], ["Pt", "4c", 0, 0.3147, 0.25], ["Sb", "4c", 0, 0.4602, 0.25], ["Sb", "4c", 0, 0.745, 0.25]], "relaxed_in": "r²SCAN+rVV10", "starting_structure": "a calculated one, made by putting other elements into a structure from the Materials Project or the Crystallography Open Database and relaxing it with the learned potential PET-OMat"}, "values": {"filled_shells": {"Pt 5d": {"electrons_per_atom": 9.1, "centre_eV": -3.87, "lower_mark_eV": -5.5, "upper_mark_eV": -1.9}, "Sb 5s": {"electrons_per_atom": 1.7, "centre_eV": -9.76, "lower_mark_eV": -11.6, "upper_mark_eV": -3.3}, "Sb 5p": {"electrons_per_atom": 3.7, "centre_eV": -3.49, "lower_mark_eV": -6.7, "upper_mark_eV": -0.8}}, "states_at_the_fermi_level_per_eV_per_atom": 0.3, "mean_states_per_eV_per_atom_in_ranges_from_the_fermi_level": {"−1.5 to 0 eV": 0.43, "−0.3 to 0 eV": 0.32, "0 to 0.3 eV": 0.32, "0 to 1.5 eV": 0.36}, "shares_at_the_fermi_level_percent": {"Sb 5p": 52, "Pt 5d": 19, "Sr 4d": 13, "Sb 5s": 7, "the rest": 9}, "states_at_the_fermi_level_per_eV_per_atom_of_its_element": {"Sr 4d": 0.16, "Pt 5d": 0.23, "Sb 5s": 0.043, "Sb 5p": 0.31}}, "ground_state": {"method": "r²SCAN+rVV10", "program": "our DFT code", "energy_above_hull_meV_per_atom": 54, "magnetic_order": "none"}, "notes_on_the_results": {"notes": ["Within 1.5 eV of the Fermi level the density of states, per eV and atom and averaged over about 0.1 eV, is highest (0.63) at the lower end of that range. Within 1.5 eV of the Fermi level it is lowest (0.29) at −0.05 eV."]}, "run_times": {"this_property": ["Our DFT code, r²SCAN+rVV10 single point with density of states, 2 runs (8 atoms, 448 k-points, 2,925-point k-mesh for the density of states): 43 to 46 s each on 16 vCPUs (AMD EPYC).", "Of these, the runs added for the analysis of the shells (methods run: r²SCAN+rVV10) used 12 vCPU-minutes.", "Of these, the runs added for the analysis of the Fermi level (methods run: r²SCAN+rVV10) used 11 vCPU-minutes.", "A calculation may also rest on runs that weren't added for it."]}}